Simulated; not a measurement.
{"formula": "Sr4RhZn3", "space_group": "Pmm2", "property": "electric field gradients and quadrupole couplings", "method": {"name": "r²SCAN", "program": "dft", "known_error": "In our tests on 74 crystals, 83 quadrupole couplings of various elements lay typically 10% from the measured ones, and within 25% four times in five, though small ones can be far off."}, "notes": ["The gradients are for atoms at rest. Vzz is the tensor's principal value of largest size. A coupling is the size of eQVzz/h, for the isotope's tabulated quadrupole moment Q (Stone, IAEA, INDC(NDS)-0833, 2021). A site's number counts its element's sites in the structure's order."], "caution": "Some of these results are doubtful; see the notes after them.", "structure": {"cell": {"a": 4.446, "b": 4.582, "c": 11.69}, "sites": [["Sr", "1a", 0, 0, 0], ["Sr", "1b", 0, 0.5, 0.4675], ["Sr", "1c", 0.5, 0, 0.6971], ["Sr", "1d", 0.5, 0.5, 0.2031], ["Rh", "1a", 0, 0, 0.2901], ["Zn", "1b", 0, 0.5, 0.7896], ["Zn", "1c", 0.5, 0, 0.3913], ["Zn", "1d", 0.5, 0.5, 0.8993]], "relaxed_in": "r²SCAN", "starting_structure": "a calculated one from the Alexandria database"}, "values": {"sites": {"Sr1": {"Vzz_1e21_V_per_m2": -1.91, "asymmetry": 0.81, "isotope": "87Sr", "quadrupole_coupling_size_MHz": 14.1, "highest_NQR_line_MHz": 2.22}, "Sr2": {"Vzz_1e21_V_per_m2": -3.97, "asymmetry": 0.17, "isotope": "87Sr", "quadrupole_coupling_size_MHz": 29.3, "highest_NQR_line_MHz": 4.87}, "Sr3": {"Vzz_1e21_V_per_m2": -2.51, "asymmetry": 0.02, "isotope": "87Sr", "quadrupole_coupling_size_MHz": 18.5, "highest_NQR_line_MHz": 3.08}, "Sr4": {"Vzz_1e21_V_per_m2": -3.6, "asymmetry": 0.67, "isotope": "87Sr", "quadrupole_coupling_size_MHz": 26.6, "highest_NQR_line_MHz": 4.27}, "Rh": {"Vzz_1e21_V_per_m2": 3.55, "asymmetry": 0.3}, "Zn1": {"Vzz_1e21_V_per_m2": 4.1, "asymmetry": 0.88, "Vzz_axis": "along b", "isotope": "67Zn", "quadrupole_coupling_size_MHz": 12.1, "highest_NQR_line_MHz": 3.26}, "Zn2": {"Vzz_1e21_V_per_m2": -6.44, "asymmetry": 0.68, "Vzz_axis": "along a", "isotope": "67Zn", "quadrupole_coupling_size_MHz": 19.0, "highest_NQR_line_MHz": 5.29}, "Zn3": {"Vzz_1e21_V_per_m2": 4.22, "asymmetry": 0.47, "Vzz_axis": "along b", "isotope": "67Zn", "quadrupole_coupling_size_MHz": 12.4, "highest_NQR_line_MHz": 3.59}}}, "ground_state": {"method": "r²SCAN", "program": "dft", "energy_above_hull_meV_per_atom": 25, "magnetic_order": "none"}, "notes_on_the_results": {"notes": ["At Sr1, Sr2, Sr3, Sr4 and Rh, a coarser mesh of k-points may change the gradient by up to a quarter, or by 0.04 × 10²¹ V/m² where it is small.", "Where the asymmetry is near 1, Vzz's sign and axis say little."]}, "run_times": {"this_property": ["r²SCAN single point with electric field gradients, 2 runs (8 atoms): 20 s (792 k-points) and 41 s (1,680 k-points) on 16 vCPUs (AMD EPYC)."]}}